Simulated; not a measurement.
{"formula": "HfPdCuAl", "space_group": "F-43m", "property": "orbital make-up of the electronic states", "method": {"name": "r²SCAN, with Löwdin's projections of the states", "program": "our DFT code", "known_error": "In our tests on 61 crystals, our DFT code and VASP agreed within 0.05 eV on a centre and 1 point on a share nine times in ten, but another choice of orbitals often changes a share by 10 to 60% of itself, and typically moves a centre by 0.1 eV, or by 0.3 for an early metal's d and 0.7 for a metal's p."}, "notes": ["Our DFT code projects the states on free atoms' orbitals, made orthogonal by Löwdin's method, and our own script averages over energy, so counts and shares are approximate.", "A shell's centre is the mean energy of the middle 80% of its filled states, over all its element's atoms, and its marks are the means around their 10% and 90% points. Its count includes its share of the bonds, so a formally empty shell has one too.", "Energies are from the Fermi level, and states are counted down to −12 eV, or −17 for Hf 5d and Al 3p. A shell may have gaps between its marks, so its centre is a mean and needn't be a level. Weight in a distant band can pull a mark far out, and the centre too.", "Densities of states are of both spins, and are converged to about 5%, except beside narrow peaks and in dips. Those at the Fermi level are averaged over about 0.1 eV, so beside a steep edge they take in its tail.", "The rest of the states lies in shells that aren't named, such as most elements' outer s, or in no orbital, as between the atoms. Most metals' empty p shells aren't projected on, so their neighbours' counts and shares take in part of that weight.", "These states are calculated without spin–orbit coupling, which would split Hf 5d."], "values": {"filled_shells": {"Hf 5d": {"electrons_per_atom": 3.2, "centre_eV": -2.78, "lower_mark_eV": -5.9, "upper_mark_eV": -0.3}, "Pd 4d": {"electrons_per_atom": 9.2, "centre_eV": -4.03, "lower_mark_eV": -5.3, "upper_mark_eV": -2.3}, "Cu 3d": {"electrons_per_atom": 9.7, "centre_eV": -3.46, "lower_mark_eV": -4.4, "upper_mark_eV": -2.5}, "Al 3p": {"electrons_per_atom": 2.6, "centre_eV": -3.2, "lower_mark_eV": -6.2, "upper_mark_eV": -0.6}}, "states_at_the_fermi_level_per_eV_per_atom": 0.36, "mean_states_per_eV_per_atom_in_ranges_from_the_fermi_level": {"−1.5 to 0 eV": 0.55, "−0.3 to 0 eV": 0.52, "0 to 0.3 eV": 0.27, "0 to 1.5 eV": 0.28}, "shares_at_the_fermi_level_percent": {"Hf 5d": 49, "Al 3p": 19, "Pd 4d": 12, "Cu 3d": 10, "the rest": 10}, "states_at_the_fermi_level_per_eV_per_atom_of_its_element": {"Hf 5d": 0.71, "Pd 4d": 0.18, "Cu 3d": 0.14, "Al 3p": 0.27}}, "structure": {"cell": {"a": 6.285}, "sites": [["Hf", "4a", 0, 0, 0], ["Pd", "4c", 0.25, 0.25, 0.25], ["Cu", "4d", 0.75, 0.75, 0.75], ["Al", "4b", 0.5, 0.5, 0.5]], "relaxed_in": "r²SCAN", "starting_structure": "a calculated one from the Alexandria database"}, "ground_state": {"method": "r²SCAN", "program": "our DFT code", "energy_above_hull_meV_per_atom": 15, "magnetic_order": "none"}, "notes_on_the_results": {"notes": ["Within 1.5 eV of the Fermi level the density of states, per eV and atom and averaged over about 0.1 eV, is highest (0.65) at −1.35 eV. It stays above half of that from −1.93 to +0.03 eV, which reaches beyond those 1.5 eV. Within 1.5 eV of the Fermi level it is lowest (0.18) at +0.40 eV."]}, "run_times": {"this_property": ["Our DFT code, r²SCAN single point with density of states (4 atoms, 10×10×10 k-mesh, 18×18×18 k-mesh for the density of states): 28 s on 4 vCPUs (Intel Xeon)."]}}